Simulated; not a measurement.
{"material": "amorphous SiO₂/largely crystalline HfO₂ with an oxide layer of 50% Al and 50% Ga", "family": "dipole layers between amorphous silica and largely crystalline hafnia", "design": {"dopant": "Ga", "codopant": "Al", "share": 50}, "added_cations_1e14_per_cm2": {"Al": 3.63, "Ga": 3.63}, "method": "Learned potentials made this structure. NEP89 quenched the two films, and PET-MAD relaxed them, and then, with every mass set to 25 u, melted the middle of the stack at 5000 K, held it at 3200 K for 4.5 ps, cooled it to 1400 K in 9 ps and then to 100 K, and relaxed it. r²SCAN at 500 eV (PAW, Γ point, dipole correction) then relaxed it for up to 12 steps, towards 0.12 eV/Å. Atoms tagged 0 stayed where the potentials put them, and those tagged 2 moved as one body. The undoped stacks' and crystalline oxides' values were calculated beforehand in the DFT code, with the same PAW files. A threshold shift is the vacuum step of a blank, which is the same stack with a layer of HfO₂, less this stack's.", "check_against_measurements": "This method missed its check: for six elements, differences between mean shifts were 0.32 V off, where 0.25 was allowed and predicting no change gives 0.44. That supports a large change's direction, and not its size. The other quantities are unchecked. Measured with Al alone, in other stacks: +40 mV for each 10¹⁴/cm² (Suarez-Segovia et al., IEEE Electron Device Letters), and +0.12 V for 0.56 nm of its oxide (Zheng et al., IEEE Transactions on Electron Devices, 2022). No measured shift was compared for Ga.", "limits": "There is no silicon channel, gate metal or fixed charge, and the layer was put at the interface by hand. The potentials have no explicit long-range electrostatics. PET-MAD's energies favour large dipoles more than r²SCAN's do, so it probably exaggerates differences between layers. The slab's free faces can set its gap. The melt's height is fixed by an assumed volume for each oxide, which the added thickness mostly repeats.", "note": "This is one small glass. Its step scatters from glass to glass by 0.6 to 1.2 V, depending on the layer, so only the mean of many is a prediction. A state's shares are as the DFT code divides it among the atoms, and another division would give other shares.", "zero_of_the_shifts": "The blank only adds HfO₂ to HfO₂, which should shift nothing, yet its vacuum step lies 0.26 ± 0.05 V from that of the stack with no layer, for an unknown cause. So the zero of these shifts is unsure by about that much, and those from the blank were mostly more negative than the measured ones.", "threshold_shift_of_all_cells_V": {"mean": 0.173, "standard_error": 0.076, "cells": 128, "mean_from_the_stack_with_no_layer": 0.437}, "r2SCAN": {"vacuum_step_hafnia_less_silica_eV": -1.165, "slab_gap_eV": 4.273, "highest_filled_state_shares": {"O": 0.95, "Si": 0.0, "Hf": 0.04, "Al": 0.01, "Ga": 0.0}, "lowest_empty_state_shares": {"O": 0.59, "Si": 0.08, "Hf": 0.05, "Al": 0.03, "Ga": 0.25}, "threshold_shift_V": -0.612, "largest_force_left_eV_per_angstrom": 0.079, "dopants": {"Al": {"effective_coordination_number": 4.06, "oxygen_bond_angstrom": 1.766, "share_of_its_oxygens_on_Si": 0.62, "share_of_its_oxygens_on_Hf": 0.5}, "Ga": {"effective_coordination_number": 3.76, "oxygen_bond_angstrom": 1.87, "share_of_its_oxygens_on_Si": 0.5, "share_of_its_oxygens_on_Hf": 0.36}}, "Si_O_Si_bridges": 37, "oxygens_on_one_Si": 23, "O_O_bonds": 0}, "structure_from_the_learned_potentials": {"cell_angstrom": [10.5, 10.5, 29.0], "elements": "O O Si O Si Si Si O O O O Si O O O O O O O Si O Si O Si O Si Si O O Si O Si O O O O O Si O O Si O Si Si O O Si O O O O Si Si O O O Si O Si O O O O O O O O Si O Si Si O O O O O Hf O O Hf Hf Hf O O Hf O O O O O Hf O O Hf Hf Hf Hf O O O O O Hf O Hf O O O Hf O O O O O O O Hf Hf Hf Hf Hf O Hf Hf O O O O O O Hf O O Hf O O O Hf O O Hf O O O Al O O Al O Al O O O O O Ga O O Ga O O Ga Ga Al", "tags": "10101110010010010110101010010010010000111011101000000100111001110110001011212111111121122221121212111121122121122222111111212111111121111221111111111111111111111111", "positions_angstrom": [[3.471, 1.363, 10.053], [4.858, 1.587, 7.66], [4.826, 6.628, 9.525], [4.294, 5.002, 6.739], [10.332, 6.442, 16.282], [3.015, 0.388, 11.272], [6.6, 9.141, 13.876], [9.667, 4.363, 6.143], [8.791, 8.791, 8.286], [1.386, 2.249, 14.641], [9.619, 6.216, 7.806], [8.195, 3.984, 6.764], [3.943, 5.495, 10.188], [8.882, 0.385, 5.192], [7.023, 5.058, 6.408], [0.149, 7.671, 15.089], [2.601, 3.229, 5.927], [1.733, 10.052, 10.785], [9.601, 6.235, 12.575], [2.325, 1.642, 6.028], [5.426, 7.613, 10.701], [7.65, 1.052, 6.038], [7.721, 1.906, 13.249], [9.894, 7.629, 8.543], [10.04, 0.756, 12.157], [5.708, 5.776, 6.996], [1.197, 8.036, 6.267], [7.0, 4.151, 10.679], [0.794, 8.129, 7.864], [0.125, 5.529, 6.713], [4.23, 9.839, 11.495], [8.999, 10.402, 8.292], [2.305, 1.253, 7.631], [4.265, 5.093, 12.727], [0.942, 1.291, 5.285], [7.701, 0.554, 7.59], [5.988, 5.991, 8.583], [3.509, 1.893, 8.538], [9.371, 2.776, 10.528], [6.389, 10.254, 12.743], [4.49, 8.309, 11.847], [0.524, 9.231, 5.414], [6.626, 1.279, 12.248], [2.446, 1.082, 14.278], [3.321, 5.806, 17.344], [8.339, 3.732, 8.361], [3.361, 4.257, 17.755], [3.242, 3.494, 8.547], [4.696, 9.592, 7.104], [5.389, 7.23, 6.334], [7.774, 2.646, 5.985], [4.857, 0.524, 6.403], [4.173, 8.086, 7.012], [3.538, 0.962, 15.453], [3.883, 7.493, 8.505], [3.593, 0.827, 5.419], [8.414, 3.994, 9.966], [5.153, 8.258, 17.455], [10.322, 6.059, 11.192], [1.544, 5.079, 7.373], [6.196, 0.616, 5.504], [7.833, 8.181, 13.858], [2.833, 1.182, 12.696], [10.242, 7.606, 10.207], [0.556, 6.672, 5.646], [9.387, 5.258, 10.177], [3.148, 7.491, 12.089], [10.387, 0.167, 5.772], [2.803, 8.039, 6.151], [2.924, 4.26, 7.142], [9.076, 1.286, 10.988], [10.269, 0.291, 7.382], [2.504, 2.75, 21.111], [8.464, 0.98, 20.982], [6.053, 4.518, 21.984], [7.597, 2.706, 19.346], [1.778, 6.264, 22.961], [4.993, 6.257, 20.518], [8.924, 6.109, 15.308], [1.668, 6.442, 19.075], [1.857, 8.627, 15.78], [0.365, 3.144, 16.065], [6.513, 2.807, 15.639], [8.436, 8.13, 21.004], [9.463, 1.016, 22.739], [5.008, 2.775, 20.491], [0.646, 5.043, 15.981], [6.051, 1.018, 21.992], [8.249, 2.766, 23.086], [3.108, 8.016, 22.923], [6.941, 6.27, 21.366], [5.39, 2.285, 12.14], [1.573, 10.139, 14.297], [1.778, 9.762, 22.965], [4.016, 8.011, 21.045], [6.942, 2.767, 21.367], [1.372, 2.797, 19.34], [8.247, 6.26, 23.082], [7.73, 6.273, 19.485], [1.154, 7.284, 17.166], [10.002, 9.756, 18.435], [7.866, 1.032, 17.238], [9.465, 4.516, 22.726], [2.906, 8.054, 19.278], [7.957, 1.389, 15.137], [3.104, 1.014, 22.912], [0.027, 2.758, 22.023], [7.476, 9.796, 19.296], [6.942, 9.768, 21.37], [8.454, 4.416, 20.989], [2.518, 6.242, 21.084], [8.247, 9.762, 23.092], [0.026, 6.264, 22.026], [0.025, 9.762, 22.034], [6.051, 8.018, 21.993], [0.738, 4.511, 23.799], [4.072, 4.53, 21.139], [4.015, 1.016, 21.035], [6.564, 9.56, 17.351], [8.843, 4.632, 18.947], [6.401, 2.563, 17.627], [10.185, 8.805, 12.782], [9.463, 8.016, 22.735], [8.908, 7.994, 18.917], [3.106, 4.518, 22.911], [2.967, 4.44, 19.332], [2.942, 1.164, 19.086], [2.48, 9.836, 21.078], [4.962, 9.775, 20.535], [7.55, 4.379, 17.4], [7.48, 4.692, 15.382], [5.673, 6.011, 15.634], [0.738, 1.016, 23.808], [9.044, 0.94, 18.983], [0.402, 7.843, 19.707], [10.084, 2.652, 17.996], [0.418, 4.648, 19.471], [1.777, 2.763, 22.959], [0.737, 8.01, 23.806], [8.045, 8.31, 17.188], [1.42, 9.686, 19.257], [0.476, 1.054, 19.805], [5.318, 0.783, 17.699], [2.166, 9.922, 17.32], [9.372, 7.394, 13.823], [5.346, 8.078, 13.334], [1.324, 5.574, 11.31], [3.007, 5.813, 11.605], [9.028, 3.203, 15.302], [10.4, 10.343, 13.63], [7.478, 1.053, 10.876], [9.624, 6.233, 17.812], [9.576, 0.322, 15.032], [6.713, 4.981, 13.478], [3.436, 7.669, 15.345], [3.533, 0.761, 17.312], [6.581, 10.024, 15.259], [2.141, 3.197, 17.365], [5.837, 4.054, 12.085], [9.535, 0.135, 9.837], [4.727, 3.55, 17.539], [5.278, 6.171, 13.852], [0.162, 9.314, 11.091], [4.474, 6.943, 16.577]]}, "structure_after_r2SCAN": {"cell_angstrom": [10.5, 10.5, 29.0], "elements": "O O Si O Si Si Si O O O O Si O O O O O O O Si O Si O Si O Si Si O O Si O Si O O O O O Si O O Si O Si Si O O Si O O O O Si Si O O O Si O Si O O O O O O O O Si O Si Si O O O O O Hf O O Hf Hf Hf O O Hf O O O O O Hf O O Hf Hf Hf Hf O O O O O Hf O Hf O O O Hf O O O O O O O Hf Hf Hf Hf Hf O Hf Hf O O O O O O Hf O O Hf O O O Hf O O Hf O O O Al O O Al O Al O O O O O Ga O O Ga O O Ga Ga Al", "tags": "10101110010010010110101010010010010000111011101000000100111001110110001011212111111121122221121212111121122121122222111111212111111121111221111111111111111111111111", "positions_angstrom": [[3.411, 1.352, 10.045], [4.858, 1.587, 7.66], [4.81, 6.618, 9.521], [4.294, 5.002, 6.739], [10.084, 6.562, 16.266], [2.876, 0.434, 11.273], [6.399, 9.17, 13.821], [9.667, 4.363, 6.143], [8.791, 8.791, 8.286], [1.154, 2.346, 14.604], [9.619, 6.216, 7.806], [8.195, 3.984, 6.764], [3.927, 5.471, 10.164], [8.882, 0.385, 5.192], [7.023, 5.058, 6.408], [-0.094, 7.785, 15.076], [2.601, 3.229, 5.927], [1.58, 10.123, 10.783], [9.602, 6.289, 12.595], [2.325, 1.642, 6.028], [5.332, 7.633, 10.708], [7.65, 1.052, 6.038], [7.513, 1.927, 13.214], [9.894, 7.629, 8.543], [9.9, 0.856, 12.172], [5.708, 5.776, 6.996], [1.197, 8.036, 6.267], [6.843, 4.122, 10.622], [0.794, 8.129, 7.864], [0.125, 5.529, 6.713], [4.041, 9.839, 11.529], [8.999, 10.402, 8.292], [2.305, 1.253, 7.631], [4.077, 5.055, 12.692], [0.942, 1.291, 5.285], [7.701, 0.554, 7.59], [5.988, 5.991, 8.583], [3.509, 1.893, 8.538], [9.26, 2.849, 10.558], [6.266, 10.239, 12.637], [4.32, 8.303, 11.809], [0.524, 9.231, 5.414], [6.478, 1.279, 12.168], [2.214, 1.177, 14.246], [3.067, 5.923, 17.27], [8.339, 3.732, 8.361], [3.097, 4.386, 17.707], [3.242, 3.494, 8.547], [4.696, 9.592, 7.104], [5.389, 7.23, 6.334], [7.774, 2.646, 5.985], [4.857, 0.524, 6.403], [4.173, 8.086, 7.012], [3.295, 1.049, 15.431], [3.883, 7.493, 8.505], [3.593, 0.827, 5.419], [8.289, 4.032, 9.96], [4.919, 8.331, 17.4], [10.226, 6.076, 11.17], [1.544, 5.079, 7.373], [6.196, 0.616, 5.504], [7.614, 8.187, 13.816], [2.668, 1.255, 12.679], [10.219, 7.615, 10.205], [0.556, 6.672, 5.646], [9.167, 5.357, 10.213], [2.99, 7.448, 11.975], [10.387, 0.167, 5.772], [2.803, 8.039, 6.151], [2.924, 4.26, 7.142], [8.97, 1.345, 10.97], [10.269, 0.291, 7.382], [2.206, 2.904, 21.081], [8.155, 1.117, 20.948], [5.744, 4.664, 21.952], [7.311, 2.841, 19.309], [1.469, 6.41, 22.929], [4.694, 6.404, 20.484], [8.696, 6.196, 15.271], [1.38, 6.577, 19.059], [1.602, 8.75, 15.771], [0.128, 3.268, 16.023], [6.266, 2.903, 15.592], [8.123, 8.267, 20.974], [9.154, 1.162, 22.707], [4.71, 2.92, 20.46], [0.4, 5.16, 15.967], [5.742, 1.164, 21.96], [7.94, 2.911, 23.054], [2.799, 8.162, 22.891], [6.632, 6.416, 21.334], [5.231, 2.27, 12.046], [1.334, 10.239, 14.263], [1.469, 9.908, 22.933], [3.715, 8.16, 21.022], [6.633, 2.913, 21.335], [1.096, 2.926, 19.299], [7.938, 6.406, 23.05], [7.438, 6.403, 19.452], [0.891, 7.41, 17.155], [9.716, 9.891, 18.432], [7.593, 1.141, 17.201], [9.156, 4.662, 22.694], [2.613, 8.187, 19.248], [7.723, 1.472, 15.114], [2.795, 1.16, 22.88], [-0.282, 2.904, 21.991], [7.173, 9.923, 19.256], [6.632, 9.914, 21.338], [8.143, 4.557, 20.957], [2.223, 6.375, 21.056], [7.938, 9.908, 23.06], [-0.283, 6.409, 21.994], [-0.284, 9.908, 22.002], [5.742, 8.164, 21.961], [0.429, 4.657, 23.767], [3.766, 4.677, 21.113], [3.715, 1.164, 21.014], [6.292, 9.668, 17.3], [8.557, 4.763, 18.917], [6.131, 2.683, 17.58], [9.942, 8.892, 12.761], [9.154, 8.162, 22.703], [8.623, 8.125, 18.89], [2.797, 4.664, 22.879], [2.694, 4.575, 19.279], [2.665, 1.303, 19.055], [2.179, 9.979, 21.052], [4.659, 9.922, 20.507], [7.292, 4.494, 17.347], [7.263, 4.769, 15.338], [5.413, 6.078, 15.561], [0.429, 1.162, 23.776], [8.762, 1.073, 18.957], [0.108, 7.969, 19.686], [9.818, 2.774, 17.942], [0.127, 4.769, 19.453], [1.468, 2.909, 22.927], [0.428, 8.156, 23.774], [7.796, 8.452, 17.148], [1.128, 9.818, 19.238], [0.185, 1.203, 19.786], [5.045, 0.901, 17.656], [1.882, 10.054, 17.306], [9.178, 7.449, 13.793], [5.135, 8.098, 13.307], [1.203, 5.488, 11.18], [2.876, 5.758, 11.515], [8.791, 3.288, 15.251], [10.159, 10.422, 13.63], [7.38, 1.082, 10.824], [9.349, 6.362, 17.783], [9.331, 0.388, 15.032], [6.536, 5.022, 13.399], [3.177, 7.821, 15.31], [3.256, 0.886, 17.288], [6.346, 10.086, 15.183], [1.887, 3.314, 17.322], [5.668, 4.043, 12.024], [9.468, 0.178, 9.842], [4.468, 3.677, 17.512], [5.081, 6.177, 13.772], [0.034, 9.348, 11.107], [4.224, 7.043, 16.494]]}, "run_times": ["melt and quench of 2 cells with the learned potential PET-MAD, 64 runs (164 atoms): 2,013 to 5,082 s each on 4 vCPUs (AMD EPYC, Intel Xeon).", "r²SCAN relaxation, 128 runs (164 atoms): 107 to 628 s each on 16 vCPUs (AMD EPYC, Intel Xeon).", "HSE06 single point, 4 runs (164 atoms): 346 to 918 s each on 16 vCPUs (AMD EPYC, Intel Xeon)."]}